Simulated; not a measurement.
{"formula": "Li2MgMnBr6", "space_group": "R3", "property": "electric field gradients and quadrupole couplings", "method": {"name": "r²SCAN+U (U = 1.7 eV on Mn)", "program": "dft", "known_error": "In our tests on 74 crystals, none a known magnet or with a U, 83 quadrupole couplings lay typically 10% from the measured ones, but small ones can be far off, and in four salts with nearly degenerate d orbitals Fe's Mössbauer splittings were mostly 1.6 to 3 times too large."}, "notes": ["The gradients are for atoms at rest. Vzz is the tensor's principal value of largest size. A coupling is the size of eQVzz/h, for the isotope's tabulated quadrupole moment Q (Stone, IAEA, INDC(NDS)-0833, 2021). A site's number counts its element's sites in the structure's order.", "The gradients are those of the magnetic state, whose order, uneven filling of the orbitals or slight distortion can give a site a gradient or an asymmetry that the structure's symmetry forbids. Where it makes a site's atoms differ, the largest is given. An NQR line leaves out the hyperfine field of that order, which would split it.", "The remaining notes are on the crystal's structure and ground state.", "In our tests on five chlorides and bromides, the gap in r²SCAN with a U was up to 1.5 eV too narrow.", "r²SCAN+U can choose the wrong magnetic order, or give one to a crystal that really has none."], "values": {"sites": {"Li1": {"Vzz_1e21_V_per_m2": 0.009, "asymmetry": 0.0, "isotope": "7Li", "quadrupole_coupling_size_MHz": 0.0091, "highest_NQR_line_MHz": 0.0046}, "Li2": {"Vzz_1e21_V_per_m2": 0.009, "asymmetry": 0.0, "isotope": "7Li", "quadrupole_coupling_size_MHz": 0.009, "highest_NQR_line_MHz": 0.0045}, "Mg": {"Vzz_1e21_V_per_m2": 0.015, "asymmetry": 0.0, "isotope": "25Mg", "quadrupole_coupling_size_MHz": 0.071, "highest_NQR_line_MHz": 0.021}, "Mn": {"Vzz_1e21_V_per_m2": 0.01, "asymmetry": 0.0, "isotope": "55Mn", "quadrupole_coupling_size_MHz": 0.082, "highest_NQR_line_MHz": 0.024}, "Br1": {"Vzz_1e21_V_per_m2": 15.3, "asymmetry": 0.65, "Vzz_axis": "at 15° to its shortest bond (to Mn)", "isotope": "79Br", "quadrupole_coupling_size_MHz": 114, "highest_NQR_line_MHz": 61.0}, "Br2": {"Vzz_1e21_V_per_m2": 14.8, "asymmetry": 0.7, "Vzz_axis": "at 19° to its shortest bond (to Mg)", "isotope": "79Br", "quadrupole_coupling_size_MHz": 111, "highest_NQR_line_MHz": 59.6}}}, "structure": {"cell": {"a": 6.751, "c": 18.547}, "sites": [["Li", "3a", 0, 0, 0], ["Li", "3a", 0, 0, 0.4983], ["Mg", "3a", 0, 0, 0.6887], ["Mn", "3a", 0, 0, 0.1894], ["Br", "9b", 0.0209, 0.3491, 0.2637], ["Br", "9b", 0.0199, 0.6742, 0.7632]], "relaxed_in": "r²SCAN+U (U = 1.7 eV on Mn)", "starting_structure": "a calculated one from the Alexandria database"}, "ground_state": {"method": "r²SCAN+U", "program": "dft", "energy_above_hull_meV_per_atom": 37, "magnetic_order": "antiferromagnetic"}, "notes_on_the_results": {"notes": ["By Löwdin's projections, Br1's p orbital along the axis of Vzz holds 1.84 electrons, and the two across it 1.93 each on average; Br2's p orbital along the axis of Vzz holds 1.84 electrons, and the two across it 1.93 each on average. These counts move charge from anions to cations, so they compare only between sites with like neighbours, and to about 0.03 electron. In our tests an imbalance of under 0.2 electron followed the gradient poorly."]}, "run_times": {"this_property": ["r²SCAN+U single point with electric field gradients (20 atoms, 98 k-points, spin-polarised): 24 s on 16 vCPUs (Intel Xeon).", "r²SCAN+U single point (20 atoms, 98 k-points, spin-polarised): 28 s on 16 vCPUs (Intel Xeon).", "Together these used 14 vCPU-minutes."]}}